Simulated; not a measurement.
{"formula": "CsFeF4", "space_group": "P4/nmm", "property": "effective masses", "method": {"name": "r²SCAN+U without spin–orbit coupling or phonons, as the bare bands' conductivity masses, averaged over each edge's carriers at 300 K", "program": "The DFT code and BoltzTraP2 26.3.1"}, "notes": ["A carrier's mass is the harmonic mean over directions.", "The distance to the next band is the least at one k-point, among the states within 0.1 eV of the edge.", "The moments are held in their order, which a real crystal may have lost at 300 K. Another order, even of nearly the same energy, can halve or double a heavy mass.", "Values are capped at 50 mₑ. A heavier mass is only rough, and the interpolation's noise can make it far too light.", "These masses can depend strongly on the U, and with the same U two codes differed by a quarter in one of our tests. Real carriers in such a crystal may hop as small polarons, which are left out.", "The remaining notes are on the crystal's structure and ground state.", "In our tests on five chlorides and bromides, the gap in r²SCAN with a U was up to 1.5 eV too narrow. We have tested no fluoride, whose gap may be several eV too narrow.", "r²SCAN+U can choose the wrong magnetic order, or give one to a crystal that really has none."], "caution": "Some of these results are doubtful; see the notes after them.", "structure": {"origin_choice": 2, "cell": {"a": 7.827, "c": 6.523}, "sites": [["Cs", "2a", 0.75, 0.25, 0], ["Cs", "2c", 0.25, 0.25, 0.0533], ["Fe", "4e", 0, 0, 0.5], ["F", "8i", 0.25, 0.5024, 0.4567], ["F", "8j", 0.0274, 0.0274, 0.7842]], "relaxed_in": "r²SCAN+U (U = 2.5 eV on Fe)", "starting_structure": "a calculated one from the Materials Project"}, "values": {"electron_mass_mₑ": "over 50", "electron_masses_by_direction_mₑ": {"in the ab plane": 45, "along c": "over 50"}, "electron_density_of_states_mass_mₑ": 31, "effective_density_of_conduction_states_at_300_K_per_cm3": 4.3e+21, "distance_to_the_next_conduction_band_of_its_spin_eV": 0.0, "hole_mass_mₑ": 5.9, "hole_masses_by_direction_mₑ": {"in the ab plane": 4.1, "along c": "over 50"}, "hole_density_of_states_mass_mₑ": 11, "effective_density_of_valence_states_at_300_K_per_cm3": 8.7e+20, "distance_to_the_next_valence_band_of_its_spin_eV": 0.0}, "ground_state": {"method": "r²SCAN+U", "program": "dft", "energy_above_hull_meV_per_atom": 0, "magnetic_order": "antiferromagnetic"}, "notes_on_the_results": {"notes": ["Electrons: 45.1 mₑ in the ab plane and over 2400 along c, with a harmonic mean of 67. Their density-of-states mass, with all bands and valleys, is 31.1 mₑ. Two bands of one spin meet at the edge.", "Holes: 4.11 mₑ in the ab plane and 53 along c, with a harmonic mean of 5.93. Their density-of-states mass, with all bands and valleys, is 10.7 mₑ. Four bands of one spin meet at the edge.", "The magnetic cell is twice as large as the crystal's primitive cell. That folds the bands, so the next band can be the same one, brought from another wavevector."], "on_the_method": {"known_error": "We have no test on magnets or on bands as narrow as its electrons' and holes', whose masses depend strongly on the functional and the U, and whose real carriers often hop as small polarons."}}, "run_times": {"this_property": ["r²SCAN+U single point with band energies, 8 runs (48 atoms, 75 k-points, spin-polarised): from 20 s (bands at 2 k-points) to 3.8 min (bands at 160 k-points) on 16 vCPUs (AMD EPYC), summing to 17 min.", "BoltzTraP2, band interpolation and Boltzmann transport (48 atoms, 32 bands, 120 irreducible k-points): 6 s on 4 vCPUs (AMD EPYC).", "Together these used 4.5 vCPU-hours."]}}